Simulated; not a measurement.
{"formula": "SrCaSn", "space_group": "Pnma", "property": "point defect", "of": {"defect": "Mn on Ca's site"}, "method": {"name": "HSE06 supercell at one k-point, with the atoms held where r²SCAN left them after a search in PBEsol, and corrected for its size", "program": "VASP 6.6.1, with our DFT code for the band gap and the permittivities, our DFT code for the step to the valence-band top, and pydefect 0.10.1 for the correction", "known_error": "Twelve levels of V to Ni in five semiconductors, none an oxide or halide, lay 0.2 eV too near the valence band on average and up to 0.75. Any check of this hybrid's levels against measurement, here or in the notes, used r²SCAN's step from the supercell's highest filled level to the valence-band top. None was repeated with the hybrid's own step, which is used here. That step is calculated in our DFT code, and is taken to be the same in VASP."}, "notes": ["Charges from +3 to −1 were calculated, in a supercell of 48 atoms whose images lie 12.8 Å apart. There, at one mean-value k-point, away from Γ, VASP relaxed 29 defect structures with PBEsol, and then, with r²SCAN, the best at each charge that the defect held. A relaxation stops, often at its first step in the second functional, once it is predicted to gain under 4 meV more in the first or 8 meV in the second, and that gain is counted. One that runs out of steps may have up to 50 meV left. The size correction (after Kumagai and Oba) uses a static permittivity of 22 to 23 by axis.", "Where Mn has a partly filled d or f shell, its levels are less sure, since its structures and spins come from semilocal functionals, and a hybrid too can misplace such a shell.", "Only the nearest neighbours are listed, so longer bonds may be left out."], "structure": {"cell": {"a": 8.455, "b": 5.17, "c": 9.609}, "sites": [["Sr", "4c", 0.0211, 0.25, 0.1821], ["Ca", "4c", 0.1488, 0.25, 0.5714], ["Sn", "4c", 0.2652, 0.25, 0.8916]], "relaxed_in": "r²SCAN", "starting_structure": "a measured one from the Crystallography Open Database"}, "values": {"host_band_gap_eV": 0.67, "stable_charges": [0], "transition_levels": []}, "ground_state": {"method": "r²SCAN", "program": "our DFT code", "energy_above_hull_meV_per_atom": 0, "magnetic_order": "none"}, "notes_on_the_results": {"notes": ["VASP then ran HSE06 on five of the defect's structures and on the perfect cell, with the atoms held. Those are the states that were stable in r²SCAN or might become so, with any other spin that lay lowest in PBEsol but that neither of the two could hold, and the hybrid hasn't tested any other charge. The valence-band top is the perfect cell's highest level, moved by HSE06's own step from its k-point to the true top, and the gap of 0.7 eV is HSE06's by our DFT code. These values leave out spin–orbit coupling, which narrows the ground state's gap by 0.04 eV. The step from the perfect cell's highest filled level to the valence-band top is 0.12 eV, by two HSE06 runs in our DFT code on r²SCAN's structures: the perfect supercell at its one k-point, and the crystal's own cell on a k-mesh. Having only one k-point shifts that level, usually downwards through the exact exchange, and counting the step from it cancels that error.", "The defect is neutral at every Fermi level, with no level found in the gap. No positive state was found to be stable in the gap. No negative state was found to be stable in the gap (though the crossing (0/−1) lies only 0.37 eV inside the conduction band).", "Counting from the valence-band top, the study from r²SCAN's energies, in the same gap, has no level in the gap.", "At a charge of 0, with five unpaired electrons and 97% of the atoms' spin on one Mn, it has 4 Sn at 3.01 to 3.17 Å, 3 Sr at 3.66 to 3.70 Å and 2 Ca at 3.72 Å, where Ca had 4 Sn at 3.19 to 3.26 Å, 3 Sr at 3.79 to 3.89 Å and 2 Ca at 3.86 Å.", "In HSE06 some of the charge is in a band at a charge of +3, +2 and +1, so those are left out.", "The remaining notes are on the crystal's structure and ground state.", "At its size, the gap in r²SCAN is typically 20 to 40% too narrow, by our tests, and can be under half the real one."]}, "run_times": {"this_property": ["Our DFT code, r²SCAN single point, 2 runs (12 atoms): 11 s (24 k-points) and 19 s (90 k-points) on 4 vCPUs (AMD EPYC).", "Our DFT code, HSE06 single point with band energies (12 atoms, 54 k-points, bands at 4 k-points): 2.5 min on 32 vCPUs (AMD EPYC).", "Our DFT code, r²SCAN single point with band energies (12 atoms, 54 k-points, bands at 4 k-points): 13 s on 4 vCPUs (AMD EPYC).", "Our DFT code, r²SCAN DFPT Γ-point phonons, permittivity and Born charges with their ground state (12 atoms, 90 k-points, further k-points of its own for the field's response): 2.3 min on 16 vCPUs (AMD EPYC).", "pydefect, finite-size charge corrections, 35 runs: 1 to 4 s each on 4 vCPUs, summing to 80 s.", "Our DFT code, HSE06 single point of the perfect supercell for the step to the valence-band top (48 atoms, 1 k-point): 32 s on 16 vCPUs (Intel Xeon).", "Our DFT code, HSE06 single point with band edges for the step to the valence-band top (12 atoms, 45 k-points): 22 s on 16 vCPUs (Intel Xeon).", "Its runs, timed or not, include those on the perfect crystal, and the semilocal search for the defect's structures."]}}